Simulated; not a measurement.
{"formula": "CsH", "space_group": "Fm-3m", "property": "the elastic constants, and the bulk, shear and Young's moduli", "method": {"name": "small strains, starting from the crystal as relaxed in r²SCAN+D4", "program": "our DFT code", "run_in": "r²SCAN+D4", "as_run": ["Our DFT code strained the relaxed crystal, in r²SCAN+D4."], "in_general": "The cell is strained slightly along each independent direction, its atoms are relaxed, and the elastic constants are read from the stresses, in the ground state's own method and magnetic order. The moduli are Hill's means for a dense polycrystal at 0 K. They say how a perfect crystal gives at first, and nothing of when it yields or breaks. Our DFT code, VASP or ABINIT gives the forces and stresses, and our own scripts fit the constants to them. Outside our DFT code they also relax the atoms, and they correct VASP's stress for its cutoff."}, "notes": ["Our DFT code strained the relaxed crystal, in r²SCAN+D4."], "values": {"bulk_modulus_in_GPa": 10, "shear_modulus_in_GPa": 7, "Young's_modulus_in_GPa": 17}, "structure": {"cell": {"a": 6.303}, "sites": [["Cs", "4a", 0, 0, 0], ["H", "4b", 0.5, 0.5, 0.5]], "relaxed_in": "r²SCAN+D4", "starting_structure": "a measured one from the Crystallography Open Database"}, "notes_on_the_results": {"notes": ["Elastic constants in GPa (atoms relaxed under strains of about 1%): C₁₁ = 26.9, C₁₂ = 1.6, C₄₄ = 4.5.", "A polycrystal, by Hill's mean: bulk modulus 10.1 GPa, shear modulus 6.9 GPa, Young's modulus 16.9 GPa, Poisson's ratio 0.22.", "A scan of these strained cells with the program dftd4 found no sharp step in D4."]}, "run_times": {"this_calculation": ["Our DFT code, r²SCAN+D4 relaxation in a fixed cell for the elastic constants, 3 runs (2 atoms, 7×7×7 k-mesh, 1 step): 1 to 2 s each on 4 vCPUs (AMD EPYC), summing to 5 s.", "dftd4, D4 dispersion coefficients under strain (2 atoms): 1 s on 4 vCPUs (AMD EPYC).", "Together these used 24 vCPU-seconds."]}}